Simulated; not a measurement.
{"formula": "Bi2SiO5", "space_group": "Cmc2_1", "property": "electronic permittivity and Born charges", "method": {"name": "HSE06 perturbation theory, with the ions held, on the structure from r²SCAN", "program": "dft", "known_error": "In our tests of HSE06 on 19 crystals without moments, the electronic permittivity was typically 2% from the measured one, and at worst 35% too low."}, "notes": ["The indices and the reflectance, at normal incidence, hold well below the gap and above the vibrations, and the polarisability is by Clausius and Mossotti's relation. A single permittivity is a mean over directions, and the single index and the reflectance follow from the mean electronic permittivity. The principal indices are listed lowest first, and the birefringence is their spread.", "Tensors have x along a and y in the plane of a and b, and a Born tensor is that of the atom at its site's listed position, with a row for each direction of the field. An element's sites are numbered in the structure's order.", "The structure's stability wasn't tested in HSE06.", "The values leave out spin–orbit coupling.", "The remaining notes are on the crystal's structure and ground state.", "With spin–orbit coupling a gap in r²SCAN is usually too narrow, so it needn't be nearer the real one than the gap without."], "structure": {"cell": {"a": 15.232, "b": 5.491, "c": 5.341}, "sites": [["Bi", "8b", 0.1654, 0.2186, 0], ["Si", "4a", 0, 0.3224, 0.4383], ["O", "4a", 0, 0.4777, 0.7037], ["O", "8b", 0.0909, 0.1742, 0.418], ["O", "8b", 0.2512, 0.4865, 0.2249]], "relaxed_in": "r²SCAN", "starting_structure": "a calculated one from the Materials Project"}, "values": {"electronic_permittivity": 4.37, "refractive_index": 2.09, "principal_refractive_indices": [2.006, 2.127, 2.14], "birefringence": 0.134, "reflectance_below_the_gap": 0.125, "electronic_polarisability_Å3_per_formula_unit": 14.1, "electronic_permittivity_tensor": [[4.02, 0, 0], [0, 4.52, 0], [0, 0, 4.58]], "born_charges_e": [{"site": "Bi", "mean": 4.32, "tensor": [[3.44, 0.53, -0.26], [0.45, 4.71, 0.12], [-0.11, 0.35, 4.83]]}, {"site": "Si", "mean": 3.82, "tensor": [[4.73, 0, 0], [0, 3.38, 0.34], [0, 0.37, 3.35]]}, {"site": "O1", "mean": -2.38, "tensor": [[-2.14, 0, 0], [0, -2.24, -1.0], [0, -1.03, -2.77]]}, {"site": "O2", "mean": -2.43, "tensor": [[-2.76, 0.94, 0.43], [0.86, -2.33, 0.09], [0.26, 0.23, -2.19]]}, {"site": "O3", "mean": -2.62, "tensor": [[-1.97, -0.17, -0.2], [-0.41, -2.95, -0.04], [-0.25, 0.3, -2.93]]}]}, "ground_state": {"method": "r²SCAN", "program": "dft", "energy_above_hull_meV_per_atom": 11, "magnetic_order": "none"}, "notes_on_the_results": {"notes": ["The field's k-mesh was a little too coarse. So the response is corrected by two thirds of the change that r²SCAN shows from that mesh to a converged one, since HSE06's electronic permittivity changed by about that share in our tests. Uncorrected, its mean is 4.34.", "The remaining notes are on the crystal's structure and ground state.", "Without spin–orbit coupling, a wide gap in r²SCAN of an oxide of Bi is typically within about 10% of the measured edge of absorption."]}, "run_times": {"this_property": ["HSE06 single point (16 atoms, 15 k-points): 21 s on 16 vCPUs (AMD EPYC).", "HSE06 DFPT permittivity and Born charges with their ground state (16 atoms, 15 k-points): 2.9 min on 16 vCPUs (AMD EPYC).", "r²SCAN DFPT permittivity and Born charges with their ground state (16 atoms, 15 k-points): 65 s on 4 vCPUs (AMD EPYC).", "r²SCAN DFPT permittivity and Born charges with their ground state (16 atoms, 36 k-points, 192-point k-mesh for the field's response in a reduced basis): 3.2 min on 16 vCPUs (AMD EPYC).", "Together these used 1.8 vCPU-hours."]}}